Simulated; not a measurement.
{"formula": "Cs2PuO5", "space_group": "P4/mmm", "property": "refractive index and optical absorption", "method": {"name": "r²SCAN+rVV10 by independent particles, moved to HSE06's gap, without excitons, local fields, phonons or spin–orbit coupling", "program": "dft", "known_error": "In our tests on 54 crystals with direct gaps over 1.2 eV, it missed the refractive index measured below the gap by 3% on average, while Abbe numbers were about a quarter too high, and absorption near the edge was often only half the measured."}, "notes": ["The onsets share the error of HSE06's gap. In our three tests on gaps that end in an empty f level, HSE06 without spin–orbit coupling lay 0 to 1.1 eV above the measured optical gap.", "The remaining notes are on the crystal's structure and ground state.", "Another structure of this formula, one from Alexandria in space group P4/mmm too, with much the same sites, lies 9 meV per atom below the crystal.", "The ground state's two gaps alone don't show whether spin–orbit coupling has inverted the bands.", "Where empty 5f levels set the gap, that in r²SCAN+rVV10 can be far narrower than a hybrid functional's, and we haven't tested it against measurement.", "With spin–orbit coupling a gap in r²SCAN+rVV10 is usually too narrow, unless the bands are inverted, so it needn't be nearer the real one than the gap without."], "caution": "Some of these results are doubtful; see the notes after them.", "values": {"refractive_index_at_long_wavelengths": 1.9, "electronic_permittivity": 3.61, "refractive_index_at_589_nm": 2.01, "refractive_index_at_589_nm_by_polarisation": {"across c": 1.97, "along c": 2.09}, "birefringence_at_long_wavelengths": 0.043, "birefringence_at_589_nm": 0.12, "abbe_number": null, "onset_of_direct_absorption_at_1_per_μm_eV": 2.36, "onset_above_band_gap_eV": 0.11, "onset_of_direct_absorption_at_10_per_μm_eV": 3.44, "direct_absorption_at_589_nm_per_μm": 0, "efficiency_of_an_ideal_solar_cell_0.5_μm_thick_by_direct_absorption_percent": 8.1}, "structure": {"cell": {"a": 6.57, "c": 4.312}, "sites": [["Cs", "2e", 0, 0.5, 0.5], ["Pu", "1a", 0, 0, 0], ["O", "1b", 0, 0, 0.5], ["O", "4j", 0.2008, 0.2008, 0]], "relaxed_in": "r²SCAN+rVV10", "starting_structure": "a calculated one from the Alexandria database"}, "ground_state": {"method": "r²SCAN+rVV10", "program": "dft", "energy_above_hull_meV_per_atom": 96, "magnetic_order": "none"}, "notes_on_the_results": {"notes": ["Every transition is moved up by 1.80 eV, which makes the least direct gap 2.29 eV, as in HSE06. The band gap in HSE06 is 2.25 eV, and without phonons nothing is absorbed between the two.", "The transition across r²SCAN+rVV10's least direct gap, at X, is forbidden or nearly so: its Kane energy 2|p|²/m is under 0.01 eV. No transition at that point up to 3.0 eV higher has a mean Kane energy of 1 eV.", "The polarisations' onsets lie close together: their spread, from where one reaches 1 per μm to where all do, is 0.01 eV.", "Up to 9 eV, the mean ε₂, smoothed by 0.1 eV, has 6 peaks, of which the lowest in energy and the most prominent are 0.29 at 2.5 eV, 5.7 at 3.6 eV, 4.1 at 4.2 eV and 3.9 at 5.7 eV.", "The mean index rises by 0.0614 from 656 to 486 nm, for an Abbe number of 16.5, which doesn't count, since the crystal absorbs at or near those wavelengths.", "Sunlight (AM1.5G) offers 9.8 mA/cm² above the band gap of 2.25 eV, of which a film 500 nm thick on a mirror, with no reflection at its front, absorbs 4.6. With only the radiative loss of a perfect absorber with that gap, a film's efficiency would be 8.1%. That is as uncertain as the absorption near the edge.", "The shift exceeds the gap that it corrects, so the strength of the absorption near the edge is uncertain. If p, d or f levels of Pu form a band edge, spin–orbit coupling mixes them, which can brighten a weak or forbidden transition, though not one that parity forbids. r²SCAN+rVV10 misplaces the f levels of Pu, so the transitions from or to them are unreliable.", "Spin–orbit coupling, which is left out, narrows the least direct gap by 0.47 eV, and may move the onsets by as much. The absorption at 589 nm could then be much stronger. A solar cell's efficiency could be far from this one."]}, "run_times": {"this_property": ["HSE06 single point with band energies (8 atoms, 108 k-points, bands at 4 k-points): 66 s on 16 vCPUs (Intel Xeon).", "r²SCAN+rVV10 single point with independent-particle optics, 2 runs (8 atoms, 180 k-points): 29 s (1 k-point for the optics, 23 empty bands) and 6.0 min (47 empty bands, k·p interpolation between the k-points) on 4 vCPUs (Intel Xeon).", "Together these used 44 vCPU-minutes."]}}